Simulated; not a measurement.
{"step": "SiH2CH2CHCH2* → CH2CHCH2* + SiH2*", "face": "NiSi(111)", "about": "Part of a network of reactions for the thermal atomic layer deposition of NiSi on itself. The slab was cut from the crystal at rev-vdW-DF2's lattice (a = 5.156, b = 3.364, c = 5.600 Å), and is 8.2 Å thick, with its lowest 57% of atoms held and Ni and Si outermost. In rev-vdW-DF2 it had the lowest surface energy, by only 1 to 3%, of 39 endings of 9 low-index faces that aren't polar, each in its smallest cell, at chemical potentials midway between those of the film's equilibria with its two neighbouring solids. In rev-vdW-DF2's tests of this slab with Cl, CO and an adatom, a finer k-mesh than the energies' moved an energy of adsorption by up to 0.01 eV (0.8%), a wider cell (where the site was the same) by 0.009 eV (0.7%), and more held layers by 0.03 eV (2.3%), where the percentages are of those energies' mean size.", "method": "Plane-wave PAW DFT in our DFT code. rev-vdW-DF2 made the structures and vibrations, from starts that learned potentials proposed, and r²SCAN+rVV10, optB88-vdW and RPBE are single points on those structures. optB88-vdW is close kin to rev-vdW-DF2, so their agreement shows little, and RPBE has no dispersion, so it binds large fragments too weakly. A star marks what is adsorbed. Each fragment is alone in its cell on a clean face, where a film that grows is crowded and rough. Energies are electronic, with no zero-point energy unless they say so. The slab is Ni42Si48, with its lowest 51 atoms held, in a cell of 1.16 nm² by 25 Å, with a dipole correction. Its k-mesh is 2×2 shifted for structures and 3×3 shifted for energies, which are extrapolated from a Gaussian smearing of 0.2 eV. Each energy had a search for lower electronic states. rev-vdW-DF2's also tested for a magnet, and the other methods have spin only where it found one. Wavenumbers are with the slab held still, so by the reduced mass the stretch of a bond to one of its atoms is too low, by up to about half where that atom is much the lighter. Reactants and products are each at their lowest found, and apart, from runs that aren't among those timed here. Atoms count as bonded within 1.22 times the sum of their covalent radii plus 0.1 Å, and hollows of different stacking aren't told apart.", "search": "The learned potential PET-MAD began 18 scans and 40 guesses with the bonds half made, and refined the lowest, which it also tried at 24 other places. Another learned potential climbed from 32 copies of the lowest tops. DFT tried 1 of the lowest paths, and a lower one may exist. Moves between sites and conformers are taken to be faster than the step. One calculator jumped between all these structures, which is the likely cause of any warning on its trajectory's energy.", "known_errors": ["Against 15 barriers of small molecules on Ru, Rh, Ir and NiAl, derived from measurements (three are those of functionals that match molecular beams, one of them RPBE), the mean absolute error was 0.41 eV (46% of the mean size) in rev-vdW-DF2, 0.50 (55%) in r²SCAN+rVV10, 0.35 (39%) in optB88-vdW and 0.16 (18%) in RPBE. On average rev-vdW-DF2 put the 7 from the gas 0.56 eV (77%) too low, the 5 splittings on the surface 0.29 eV (31%) too low and the 3 recombinations 0.28 eV (22%) too high. In rev-vdW-DF2, 29 differences between them of over 0.2 eV (0.87 on average) were 58% off, and 86% had the right sign. So rev-vdW-DF2 missed our pass mark (0.2 eV and 25%, with differences under 50% off and 85% right in sign). RPBE met it. Trends between faces are barely tested. No measured case had a halogen, a precursor or a large ligand, or was on Mo or a silicide.", "A random 162 steps were searched again on PET-MAD alone, about three times as hard and from another seed. In rev-vdW-DF2 its top was over 0.1 eV lower (about 14% of a typical barrier) in 24, and that much higher in 11. Only 10 of the lower ones were converged saddles that lead to the products, and those were at most 0.5 eV lower.", "As a test of the program alone, VASP made r²SCAN+rVV10 single points on the same structures for 1099 steps of smaller fragments without spin. Its barriers differed from our DFT code's by a mean 0.004 eV (0.6% of their mean size), and by at most 0.03."], "outcome": "The top is a saddle that was converged on DFT's forces, with a negative curvature along its mode. DFT relaxations from its two sides gave the structures before and after it. Those could stop at 0.05 eV/Å, so either may be a shelf and no true minimum.", "top_above_the_reactants_eV": {"rev-vdW-DF2": 0.91, "r²SCAN+rVV10": 0.82, "optB88-vdW": 1.05, "RPBE": 1.03, "range": "0.23 eV, 24% of their mean size (0.23 eV without RPBE)"}, "reaction_energy_eV": {"rev-vdW-DF2": -0.49, "r²SCAN+rVV10": -0.61, "optB88-vdW": -0.5, "RPBE": -0.52, "range": "0.12 eV, 23% of their mean size (0.12 eV without RPBE)", "signs": "agree"}, "rates": {"about": "By transition-state theory, at kT/h over the highest in free energy of the top and the two sides, with no tunnelling, diffusion or count of equivalent paths. Where two fragments meet, a constant is per site, and is to be multiplied by both coverages. The adsorbate's atoms vibrate harmonically on a rigid slab, with imaginary modes and those under 50 cm⁻¹ raised to that, which understates the entropy of what is loosely bound.", "°C": [200, 300, 400], "forward": {"rev-vdW-DF2_zero_point_change_to_the_top_eV": -0.05, "rev-vdW-DF2_prefactor_over_the_top_at_300_°C_per_s": "1.3e+12", "log10_rate_constant_per_s": {"rev-vdW-DF2": [2.9, 4.6, 5.7], "r²SCAN+rVV10": [3.9, 5.4, 6.4], "optB88-vdW": [1.4, 3.3, 4.6], "RPBE": [1.6, 3.5, 4.8], "range": [2.5, 2.1, 1.8], "range_without_RPBE": [2.5, 2.1, 1.8]}}, "backward": {"rev-vdW-DF2_zero_point_change_to_the_top_eV": -0.03, "rev-vdW-DF2_prefactor_over_the_top_at_300_°C_per_s": "2.3e+12", "log10_rate_constant_per_s": {"rev-vdW-DF2": [-2.2, 0.3, 2.1], "r²SCAN+rVV10": [-2.6, 0.0, 1.9], "optB88-vdW": [-3.9, -1.0, 1.0], "RPBE": [-3.9, -1.0, 1.0], "range": [1.7, 1.3, 1.1], "range_without_RPBE": [1.7, 1.3, 1.1]}}}, "in_rev-vdW-DF2": {"apart": {"SiH2CH2CHCH2*": "C to 1 Si (×2); Si to 1 Ni and 1 Si", "CH2CHCH2*": "C to 1 Si (×3)", "SiH2*": "Si to 2 Si"}, "along_the_path": {"before": {"eV_against_the_top_on_the_structures_mesh": -0.78, "parting_C6–Si9_Å": 1.89, "bonded": "C to 1 Si (×2); Si to 1 Ni and 1 Si; H to 1 Ni"}, "top": {"eV_against_the_top_on_the_structures_mesh": 0.0, "parting_C6–Si9_Å": 2.21, "bonded": "C to 1 Si (×3); Si to 2 Ni and 1 Si; H to 1 Ni"}, "after": {"eV_against_the_top_on_the_structures_mesh": -0.74, "parting_C6–Si9_Å": 3.35, "bonded": "C to 1 Si (×3); Si to 2 Ni and 1 Si; H to 1 Ni"}}, "at_the_top": {"bonds_to_the_slab_Å": {"C1–Si(s)": [1.93], "C4–Si(s)": [1.97], "C6–Si(s)": [2.2], "Si9–Ni(s)": [2.23, 2.31], "Si9–Si(s)": [2.43], "H10–Ni(s)": [1.68]}, "own_bonds_Å": {"C1–C4": 1.54, "C4–C6": 1.55, "C6–Si9": 2.21, "Si9–H10": 1.61, "Si9–H11": 1.5}, "bader_charge_e": -1.28, "bader_charges_e": {"C1": -0.63, "C4": -0.53, "C6": -0.67, "Si9": 1.59}, "work_function_eV": {"clean": 4.92, "with_it": 4.2}, "d_band_centre_of_the_bonded_atoms_when_clean_eV": -1.96, "largest_move_of_a_slab_atom_Å": 0.35, "wavenumbers_cm-1": "117i 186 213 237 256 330 347 413 464 482 576 624 654 693 723 820 975 987 1049 1056 1153 1162 1225 1234 1349 1379 1571 2105 2798 2898 2914 2969 2974", "structure_Å": "C1 0.00 0.00 1.73; H2 0.66 -0.34 2.55; H3 -0.30 1.04 1.96; C4 -1.26 -0.88 1.61; H5 -1.99 -0.58 2.39; C6 -1.00 -2.40 1.77; H7 -1.93 -2.97 1.87; H8 -0.51 -2.51 2.77; Si9 0.87 -3.54 1.46; H10 1.72 -2.17 1.49; H11 1.15 -3.99 2.86; Si(s) 0.94 0.08 0.05; Si(s) -2.17 -0.59 -0.12; Si(s) -0.62 -2.88 -0.33; Ni(s) 0.96 -4.69 -0.44; Ni(s) 1.74 -2.18 -0.19"}}, "run_times": ["a search for a fragment's poses with the learned potential PET-MAD (101 atoms): 682 s on 16 vCPUs (AMD EPYC).", "a search for a step's saddles with the learned potential PET-MAD (101 atoms): 2,411 s on 16 vCPUs (AMD EPYC).", "rev-vdW-DF2 search for a saddle and its ends in our DFT code, with the learned potential PET-MAD choosing the steps (101 atoms): 524 s on 16 vCPUs (AMD EPYC).", "rev-vdW-DF2 relaxation of a slab in our DFT code (90 atoms): 40 s on 16 vCPUs (AMD EPYC).", "rev-vdW-DF2 single point on a slab in our DFT code, with a search for lower electronic states, 3 runs (90 to 101 atoms): 27 to 345 s each on 16 vCPUs (AMD EPYC).", "r²SCAN+rVV10 single point on a slab in our DFT code, with a search for lower electronic states, 2 runs (90 to 101 atoms): 126 to 211 s each on 16 vCPUs (AMD EPYC).", "optB88-vdW single point on a slab in our DFT code, with a search for lower electronic states, 2 runs (90 to 101 atoms): 44 to 83 s each on 16 vCPUs (AMD EPYC).", "RPBE single point on a slab in our DFT code, with a search for lower electronic states, 2 runs (90 to 101 atoms): 29 to 56 s each on 16 vCPUs (AMD EPYC).", "searches for saddles and their ends with a learned potential, and not DFT (101 atoms): 18 s on one shared H100.", "rev-vdW-DF2 force constants of an adsorbate by finite differences in our DFT code, 2 runs (101 atoms): 520 to 876 s each on 16 vCPUs (AMD EPYC)."]}